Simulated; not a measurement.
{"formula": "Ag2SnTeS2", "space_group": "Imm2", "property": "point defect", "of": {"defect": "Sn on Ag's site"}, "method": {"name": "HSE06 supercell at one k-point, with the atoms held where r²SCAN+rVV10 left them after a search in PBEsol, and corrected for its size", "program": "VASP 6.6.1, with our DFT code for the band gap and the permittivities, and pydefect 0.10.1 for the correction", "known_error": "This sort of defect wasn't checked systematically, but donors' levels deeper than 0.1 eV were 0.3 eV from measured ones on average, and anion vacancies' 0.5 eV."}, "notes": ["Charges from +3 to +1 were calculated, in a supercell of 48 atoms whose images lie 10.5 Å apart. There, at one mean-value k-point, away from Γ, VASP relaxed twelve defect structures with PBEsol, and then, with r²SCAN+rVV10, the best at each charge that the defect held. A relaxation stops, often at its first step in the second functional, once it is predicted to gain under 4 meV more in the first or 8 meV in the second, and that gain is counted. One that runs out of steps may have up to 50 meV left. The size correction (after Kumagai and Oba) uses a static permittivity of 10.4 to 12.3 by axis, from our DFT code's perturbation theory with r²SCAN. That functional gives this crystal a direct gap of only 0.37 eV, so the permittivity is a rough one, from a coarse k-mesh that avoids the points of high symmetry.", "VASP then ran HSE06 on three of the defect's structures and on the perfect cell, with the atoms held. Those are the states that were stable in r²SCAN or might become so, and the hybrid hasn't tested any other charge. The valence-band top is the perfect cell's highest level, moved by r²SCAN's step from its k-point to the true top, and the gap of 0.9 eV is HSE06's by our DFT code. These values leave out spin–orbit coupling, which hardly changes the ground state's gap.", "Only the nearest neighbours are listed, so longer bonds may be left out.", "A shallow level's depth isn't the hybrid's own, since the model takes its mass and permittivity from the study in r²SCAN.", "The remaining notes are on the crystal's structure and ground state.", "r²SCAN+rVV10 puts Cu's and Ag's filled d levels too high, so such a compound's gap is typically 0.6 to 1.1 eV too narrow, and can close."], "caution": "Some of these results are doubtful; see the notes after them.", "values": {"host_band_gap_eV": 0.94, "stable_charges": [1, 0], "further_charges_may_be_stable": true, "transition_levels": [{"charges": "+1/0", "above_valence_band_eV": 0.92, "below_conduction_band_eV": 0.01, "kind": "shallow donor"}]}, "structure": {"cell": {"a": 4.295, "b": 12.346, "c": 6.053}, "sites": [["Ag", "4d", 0, 0.3155, 0], ["Sn", "2a", 0, 0, 0.0825], ["Te", "2b", 0, 0.5, 0.284], ["S", "4d", 0, 0.1661, 0.286]], "relaxed_in": "r²SCAN+rVV10", "starting_structure": "a calculated one, made by putting other elements into a structure from the Materials Project or the Crystallography Open Database and relaxing it with the learned potential PET-OMat"}, "ground_state": {"method": "r²SCAN+rVV10", "program": "our DFT code", "energy_above_hull_meV_per_atom": 67, "magnetic_order": "none"}, "notes_on_the_results": {"notes": ["As the Fermi level rises through the gap, the defect's charge goes from +1 to 0. (+1/0) is shallow: no supercell had that charge, and a hydrogen-like model with a calculated band mass of 0.12 free-electron masses binds it by roughly 0.013 eV. No negative state was found to be stable in the gap.", "Counting from the valence-band top, the study from r²SCAN+rVV10's energies, in the same gap, has (+1/0) shallow, about 0.013 eV from the conduction-band bottom by a hydrogen-like model.", "At a charge of +1, it has 3 S at 2.69 to 2.79 Å, 2 Ag at 3.17 Å and 1 Te at 3.61 Å, where Ag had 3 S at 2.52 Å and 1 Te at 2.85 Å, and lies 1.1 Å off the site.", "No run was made at a charge of 0, so a deeper state there isn't ruled out. No run was made at a negative charge, since the search stops where PBEsol shows no level of the defect's own for more electrons, so such a state isn't ruled out."]}, "run_times": {"this_property": ["Our DFT code, r²SCAN single point, 2 runs (6 atoms): 9 s (72 k-points) and 19 s (243 k-points) on 4 vCPUs.", "Our DFT code, r²SCAN single point with band energies, 5 runs (6 atoms, 135 k-points): from 8 s (bands at 8 k-points) to 14 s (bands at 5 k-points) on 4 vCPUs, summing to 51 s.", "Our DFT code, HSE06 single point with band energies (6 atoms, 135 k-points, bands at 4 k-points): 50 s on 16 vCPUs (AMD EPYC).", "Our DFT code, HSE06 single point (6 atoms, 135 k-points): 38 s on 16 vCPUs (AMD EPYC).", "Our DFT code, r²SCAN DFPT permittivity and Born charges with their ground state (6 atoms, 48 k-points): 2.9 min on 4 vCPUs (Intel Xeon 6975P-C).", "Our DFT code, r²SCAN DFPT Γ-point phonons with their ground state (6 atoms, 48 k-points): 12 min on 4 vCPUs (Intel Xeon Platinum 8488C).", "pydefect, finite-size charge corrections, 18 runs: 2 to 3 s each on 4 vCPUs, summing to 41 s.", "Its runs, timed or not, include those on the perfect crystal, and the semilocal search for the defect's structures."]}}